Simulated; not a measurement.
{"formula": "Hf4Fe2Ga5", "space_group": "P2/m", "property": "orbital make-up of the electronic states", "method": {"name": "r²SCAN, with Löwdin's projections of the states", "program": "our DFT code", "known_error": "In our tests on 61 crystals, our DFT code and VASP agreed within 0.05 eV on a centre and 1 point on a share nine times in ten, but another choice of orbitals often changes a share by 10 to 60% of itself, and typically moves a centre by 0.1 eV, or by 0.3 for an early metal's d and 0.7 for a metal's p."}, "notes": ["Our DFT code projects the states on free atoms' orbitals, made orthogonal by Löwdin's method, and our own script averages over energy, so counts and shares are approximate.", "A shell's centre is the mean energy of the middle 80% of its filled states, over all its element's atoms, and its marks are the means around their 10% and 90% points. Its count includes its share of the bonds, so a formally empty shell has one too.", "Energies are from the Fermi level, and states are counted down to −12 eV, or −17 for Hf 5d, Ga 4s and Ga 4p. A shell may have gaps between its marks, so its centre is a mean and needn't be a level. Weight in a distant band can pull a mark far out, and the centre too.", "Densities of states are of both spins, and are converged to about 5%, except beside narrow peaks and in dips. Those at the Fermi level are averaged over about 0.1 eV, so beside a steep edge they take in its tail.", "The rest of the states lies in shells that aren't named, such as most elements' outer s, or in no orbital, as between the atoms. Most metals' empty p shells aren't projected on, so their neighbours' counts and shares take in part of that weight.", "These states are calculated without spin–orbit coupling, which would split Hf 5d.", "The remaining notes are on the crystal's structure and ground state.", "r²SCAN puts the magnetic metals Cr, Fe and Co too low in energy beside many of their compounds, so one that has been made can seem unstable, most of all where that element is among its competing phases.", "r²SCAN can give a metal moments that are too large, or that the real one lacks, and can choose the wrong order."], "caution": "The crystal's structure or ground state is in some doubt; see the notes after the results.", "structure": {"cell": {"a": 6.777, "b": 3.237, "c": 8.58, "beta": 94.76}, "sites": [["Hf", "2m", 0.2658, 0, 0.5565], ["Hf", "2m", 0.328, 0, 0.138], ["Fe", "2n", 0.4314, 0.5, 0.3618], ["Ga", "1b", 0, 0.5, 0], ["Ga", "2n", 0.0523, 0.5, 0.3133], ["Ga", "2n", 0.3242, 0.5, 0.8478]], "relaxed_in": "r²SCAN", "starting_structure": "a calculated one from the Alexandria database"}, "values": {"filled_shells": {"Hf 5d": {"electrons_per_atom": 3.1, "centre_eV": -2.34, "lower_mark_eV": -5.8, "upper_mark_eV": -0.5}, "Fe 3d": {"electrons_per_atom": 6.9, "centre_eV": -1.92, "lower_mark_eV": -3.4, "upper_mark_eV": -0.6}, "Ga 4s": {"electrons_per_atom": 1.1, "centre_eV": -6.69, "lower_mark_eV": -9.4, "upper_mark_eV": -2.7}, "Ga 4p": {"electrons_per_atom": 2.2, "centre_eV": -3.1, "lower_mark_eV": -7.5, "upper_mark_eV": -0.6}}, "states_at_the_fermi_level_per_eV_per_atom": 0.49, "mean_states_per_eV_per_atom_in_ranges_from_the_fermi_level": {"−1.5 to 0 eV": 0.82, "−0.3 to 0 eV": 0.59, "0 to 0.3 eV": 0.41, "0 to 1.5 eV": 0.44}, "shares_at_the_fermi_level_percent": {"Hf 5d": 42, "Fe 3d": 25, "Ga 4p": 25, "Ga 4s": 2, "the rest": 5}, "states_at_the_fermi_level_per_eV_per_atom_of_its_element": {"Hf 5d": 0.57, "Fe 3d": 0.69, "Ga 4s": 0.025, "Ga 4p": 0.27}}, "ground_state": {"method": "r²SCAN", "program": "our DFT code", "energy_above_hull_meV_per_atom": 133, "magnetic_order": "ferromagnetic", "kind_of_order_is_decided_in_this_method": false}, "notes_on_the_results": {"notes": ["Within 1.5 eV of the Fermi level the density of states, per eV and atom and averaged over about 0.1 eV, is highest (1.15) at −1.40 eV. Within 1.5 eV of the Fermi level it is lowest (0.37) at +0.40 eV.", "The remaining notes are on the crystal's structure and ground state.", "The magnetic order is undecided, since the lowest states are too close to rank with confidence."]}, "run_times": {"this_property": ["Our DFT code, r²SCAN single point with density of states (11 atoms, 264 k-points, 1,600-point k-mesh for the density of states, spin-polarised): 3.1 min on 16 vCPUs (Intel Xeon)."]}}